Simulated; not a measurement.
{"step": "Ru(C6H6)* → Ru(cyclo[CCHCHCHCHCH])* + H*", "covered_by": "Si*, 14 in the cell, or 14.4 a nm²", "abbreviations": {"C6H6": "benzene, C6H6"}, "face": "CsCl-type RuSi(110)", "about": "Part of a network of reactions for the thermal atomic layer deposition of RuSi on itself. The slab was cut from the crystal at rev-vdW-DF2's lattice (a = 2.931 Å), and is 6.3 Å thick, with its lowest 50% of atoms held and Ru and Si outermost. In rev-vdW-DF2 it had the lowest surface energy of 8 endings of 5 low-index faces that aren't polar, each in its smallest cell, at chemical potentials midway between those of the film's equilibria with its two neighbouring solids. In rev-vdW-DF2's tests of this slab with Cl, CO and an adatom, a finer k-mesh than the energies' moved an energy of adsorption by up to 0.03 eV (1.5%), a wider cell (where the site was the same) by 0.02 eV (1.1%), and more held layers by 0.04 eV (2.2%), where the percentages are of those energies' mean size. The film is taken to be this form of the crystal, though it may grow in another, or be amorphous.", "method": "Plane-wave PAW DFT in our DFT code. rev-vdW-DF2 made the structures and vibrations, from starts that learned potentials proposed, and r²SCAN+rVV10, optB88-vdW and RPBE are single points on those structures. optB88-vdW is close kin to rev-vdW-DF2, so their agreement shows little. RPBE has no dispersion, so it binds large fragments too weakly, to the slab and to each other. A star marks what is adsorbed. Energies are electronic, with no zero-point energy unless they say so. PET-MAD ran with D3 dispersion. The slab is Ru32Si32, with its lowest 32 atoms held, in a cell of 0.97 nm² by 27.5 Å, with a dipole correction. Its k-mesh is 2×2 shifted for structures and 3×3 for energies, which are extrapolated from a Gaussian smearing of 0.2 eV. Each energy had a search for lower electronic states. rev-vdW-DF2's also tested for a magnet, and the other methods have spin only where it found one. In a bond or a structure the slab's atoms are marked (s) and the layer's (l), and z is from the slab's highest atom under the layer alone. Atoms count as bonded within 1.22 times the sum of their covalent radii plus 0.1 Å, and hollows of different stacking aren't told apart. Wavenumbers are with the slab held still, so by the reduced mass the stretch of a bond to one of its atoms is too low, by up to about half where that atom is much the lighter. The layer is held still too, so the stretch of a heavy atom's bond to one of its light atoms can be several times too low. The layer serves as the surface. Its atoms stay near their places in the lowest arrangement found in which all touch the slab, and none of the slab's moves by over about 1.8 Å. Each energy is taken against that layer alone. Whatever the equation names is added to the whole layer. Whether such a layer would form, or last at a process's temperature, isn't tested here. Each reactant and product is at its lowest found, in a cell of its own with the whole layer.", "the_layer_alone_in_rev-vdW-DF2": {"copies_by_their_bonds": {"Si to 1 Ru and 1 Si": 10, "Si to 2 Ru and 1 Si": 4}, "contacts_of_bonding_length_between_copies": {"Si–Si": 22}}, "search": "The learned potential PET-MAD began 18 scans and 40 guesses with the bonds half made, and refined the lowest. DFT tried 1 of its lowest paths, and a lower one may exist. Moves between sites are taken to be faster than the step.", "known_errors": ["Against 15 barriers of small molecules on Ru, Rh, Ir and NiAl, derived from measurements (three are those of functionals that match molecular beams, one of them RPBE), the mean absolute error was 0.41 eV (46% of the mean size) in rev-vdW-DF2, 0.50 (55%) in r²SCAN+rVV10, 0.35 (39%) in optB88-vdW and 0.16 (18%) in RPBE. On average rev-vdW-DF2 put the 7 from the gas 0.56 eV (77%) too low, the 5 splittings on the surface 0.29 eV (31%) too low and the 3 recombinations 0.28 eV (22%) too high. In rev-vdW-DF2, 29 differences between them of over 0.2 eV (0.87 on average) were 58% off, and 86% had the right sign. So rev-vdW-DF2 missed our pass mark (0.2 eV and 25%, with differences under 50% off and 85% right in sign). RPBE met it. Trends between faces are barely tested. No measured case had a halogen, a precursor or a large ligand, or was on Mo or a silicide.", "In all 26 whole reactions that were checked against tabulated enthalpies (of metal halides, carbonyls and RuO₄), all four methods put the way from the gaseous precursor to the film too far uphill, by a mean 1.6 to 1.9 eV a molecule (47% to 57% of the mean size). Their spread doesn't show this error, and how it's shared among the steps is unknown.", "That check is of clean faces. Among spectators only two values were checked, water's binding among O on Ru and CO's barrier to burning among O on Rh (with 0.44 of a layer, against the measured 0.5), and the mean absolute error was 0.18 eV (20% of the mean size) in rev-vdW-DF2, 0.33 (37%) in r²SCAN+rVV10, 0.18 (21%) in optB88-vdW and 0.27 (30%) in RPBE. These are too few for a pass.", "A lower arrangement may exist. A fragment that is no step's reactant has seldom had such a start.", "Of 161 random states and tops on covered faces, a search twice as long from another seed found one lower by over 0.1 eV for 29 (18%), by 1.12 eV at most, and only a higher one for 25. It found one for 1 of the 2 that had none.", "In 14 random cases with no spin in the narrower cells, VASP's r²SCAN+rVV10 gave the saddles' heights over their two ends within 0.008 eV of this program's on average (1.0% of their mean size), and 0.04 eV at worst."], "outcome": "The top is a saddle that was converged on DFT's forces, with a negative curvature along its mode. DFT relaxations from its two sides gave the structures before and after it. Those could stop at 0.05 eV/Å, so either may be a shelf and no true minimum.", "top_above_the_reactants_eV": {"covered": {"rev-vdW-DF2": 1.79, "r²SCAN+rVV10": 1.77, "optB88-vdW": 1.9, "RPBE": 2.0, "range": "0.23 eV, 12% of their mean size (0.13 eV without RPBE)"}, "clean": {"rev-vdW-DF2": 1.7, "r²SCAN+rVV10": 1.88, "optB88-vdW": 1.78, "RPBE": 2.01}}, "top_above_the_products_eV": {"covered": {"rev-vdW-DF2": 1.4, "r²SCAN+rVV10": 1.46, "optB88-vdW": 1.48, "RPBE": 1.39, "range": "0.09 eV, 6% of their mean size (0.08 eV without RPBE)"}, "clean": {"rev-vdW-DF2": 0.36, "r²SCAN+rVV10": 0.45, "optB88-vdW": 0.34, "RPBE": 0.33}}, "reaction_energy_eV": {"covered": {"rev-vdW-DF2": 0.39, "r²SCAN+rVV10": 0.31, "optB88-vdW": 0.42, "RPBE": 0.61, "range": "0.30 eV, 69% of their mean size (0.11 eV without RPBE)", "signs": "agree"}, "clean": {"rev-vdW-DF2": 1.34, "r²SCAN+rVV10": 1.43, "optB88-vdW": 1.44, "RPBE": 1.68}}, "rise_of_the_top_from_the_clean_face_eV": {"rev-vdW-DF2": -0.46, "r²SCAN+rVV10": -0.49, "optB88-vdW": -0.58, "RPBE": -0.69, "range": "0.23 eV, 41% of their mean size (0.12 eV without RPBE)", "signs": "agree"}, "rates": {"about": "By transition-state theory, at kT/h over the highest in free energy of the top and the two sides, with no tunnelling, diffusion or count of equivalent paths. Where two fragments meet, a constant is per site, and is to be multiplied by both coverages. The adsorbate's atoms vibrate harmonically on a rigid slab, with imaginary modes and those under 50 cm⁻¹ raised to that, which understates the entropy of what is loosely bound. They leave out the layer's own vibrations and the entropy of its arrangements.", "°C": [200, 300, 400], "forward": {"rev-vdW-DF2_zero_point_change_to_the_top_eV": -0.16, "rev-vdW-DF2_prefactor_over_the_top_at_300_°C_per_s": "1.3e+13", "log10_rate_constant_per_s": {"rev-vdW-DF2": [-4.3, -1.2, 1.0], "r²SCAN+rVV10": [-4.1, -1.0, 1.2], "optB88-vdW": [-5.5, -2.2, 0.2], "RPBE": [-6.6, -3.1, -0.6], "range": [2.5, 2.1, 1.8], "range_without_RPBE": [1.4, 1.2, 1.0]}}, "backward": {"rev-vdW-DF2_zero_point_change_to_the_top_eV": -0.05, "rev-vdW-DF2_prefactor_over_the_top_at_300_°C_per_s": "1.4e+13", "log10_rate_constant_per_s": {"rev-vdW-DF2": [-1.2, 1.3, 3.1], "r²SCAN+rVV10": [-1.9, 0.8, 2.7], "optB88-vdW": [-2.1, 0.6, 2.5], "RPBE": [-1.2, 1.4, 3.2], "range": [0.9, 0.8, 0.7], "range_without_RPBE": [0.9, 0.7, 0.6]}}}, "in_rev-vdW-DF2": {"apart": {"Ru(C6H6)*": "Ru to 3 Si", "Ru(cyclo[CCHCHCHCHCH])*": "Ru to 2 Ru and 6 Si; C to 1 Si", "H*": "H to 1 Si"}, "along_the_path": {"before": {"eV_against_the_top_on_the_structures_mesh": -0.91, "parting_C12–H13_Å": 1.09, "bonded": "Ru to 4 Si"}, "top": {"eV_against_the_top_on_the_structures_mesh": 0.0, "parting_C12–H13_Å": 1.73, "bonded": "Ru to 1 Ru and 4 Si"}, "after": {"eV_against_the_top_on_the_structures_mesh": -0.06, "parting_C12–H13_Å": 2.3, "bonded": "Ru to 1 Ru and 4 Si"}}, "at_the_top": {"bonds_to_the_slab_Å": {"Ru1–Si(l)": [2.29, 2.29, 2.29, 2.33], "Ru1–Ru(s)": [3.11]}, "own_bonds_Å": {"C2–C4": 1.4, "C4–C6": 1.4, "C6–C8": 1.4, "C8–C10": 1.4, "Ru1–C12": 2.16, "C2–C12": 1.41, "C10–C12": 1.42, "Ru1–H13": 1.64}, "bader_charge_e": -1.09, "bader_charges_e": {"Ru1": -0.77, "C2": -0.02, "C4": -0.03, "C6": -0.03, "C8": -0.03, "C10": -0.04, "C12": -0.17}, "work_function_eV": {"the_layer_alone": 4.31, "with_it": 4.56}, "wavenumbers_cm-1": "578i 32 54 106 123 158 163 224 259 271 393 443 454 608 625 691 713 823 877 944 961 984 988 1036 1059 1144 1168 1276 1316 1408 1440 1539 1550 1892 3044 3049 3066 3072 3095", "structure_Å": "Ru1 0.00 0.00 3.21; C2 1.73 -1.93 4.96; H3 0.97 -2.67 4.71; C4 2.86 -2.36 5.66; H5 2.97 -3.41 5.92; C6 3.85 -1.44 6.04; H7 4.74 -1.77 6.59; C8 3.66 -0.09 5.75; H9 4.40 0.65 6.07; C10 2.54 0.33 5.03; H11 2.40 1.40 4.84; C12 1.56 -0.59 4.57; H13 -0.05 -0.04 4.85; Ru(s) -0.26 0.12 0.11; Si(l) -2.23 -0.31 2.61; Si(l) -0.22 -1.91 1.97; Si(l) -0.48 2.18 2.70; Si(l) 1.69 0.82 1.91"}}, "notes": ["Ru(cyclo[CCHCHCHCHCH])* is bound differently on the clean face (Ru to 2 Ru and 2 Si; C to 1 Ru), so the two faces' values are of unlike states.", "The two faces' tops are bound in unlike ways, so their difference includes a change of path."], "doubts": ["Some of these results are doubtful; see the notes after them."], "notes_on_the_results": {"doubts": ["Ru(C6H6)* moves distant atoms of the slab or the layer by up to 0.66 Å, so its energy may include a change of the face itself.", "Ru(cyclo[CCHCHCHCHCH])* moves distant atoms of the slab or the layer by up to 1.11 Å, so its energy may include a change of the face itself.", "H* moves distant atoms of the slab or the layer by up to 1.03 Å, so its energy may include a change of the face itself.", "The top moves an atom of the slab or the layer by 1.06 Å, so it doesn't simply lie on the face as that was cut."]}, "run_times": ["a search for a fragment's layers with the learned potential PET-MAD (84 atoms): 1,604 s on 16 vCPUs (AMD EPYC).", "anneals by molecular dynamics, and relaxations with a learned potential, and not DFT (78 atoms): 102 s on one shared H100.", "relaxations with a learned potential, and not DFT (78 atoms): 2 s on one shared H100.", "rev-vdW-DF2 relaxation of a slab in our DFT code, 5 runs (78 atoms): 53 to 91 s each on 16 vCPUs (AMD EPYC).", "rev-vdW-DF2 single point on a slab in our DFT code, with a search for lower electronic states, 4 runs (78 to 91 atoms): 35 to 268 s each on 16 vCPUs (AMD EPYC, Intel Xeon).", "a search for a fragment's poses with the learned potential PET-MAD (91 atoms): 914 s on 16 vCPUs (AMD EPYC).", "a search for a step's saddles with the learned potential PET-MAD (91 atoms): 2,458 s on 16 vCPUs (AMD EPYC).", "rev-vdW-DF2 search for a saddle and its ends in our DFT code, with the learned potential PET-MAD choosing the steps (91 atoms): 1,410 s on 16 vCPUs (Intel Xeon).", "r²SCAN+rVV10 single point on a slab in our DFT code, with a search for lower electronic states, 2 runs (78 to 91 atoms): 134 to 194 s each on 16 vCPUs (Intel Xeon).", "optB88-vdW single point on a slab in our DFT code, with a search for lower electronic states, 2 runs (78 to 91 atoms): 30 to 51 s each on 16 vCPUs (AMD EPYC).", "RPBE single point on a slab in our DFT code, with a search for lower electronic states, 2 runs (78 to 91 atoms): 29 to 47 s each on 16 vCPUs (AMD EPYC, Intel Xeon).", "rev-vdW-DF2 force constants of an adsorbate by finite differences in our DFT code, 3 runs (91 atoms): 337 to 705 s each on 16 vCPUs (Intel Xeon)."]}